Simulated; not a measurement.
{"formula": "Hf3TaC4", "space_group": "R-3m", "property": "surface energy and work function", "of": {"face": "(0 0 0 1)", "terminations": ["C, with Ta at 1.25 Å beneath it as cut", "Hf, with C at 1.33 Å, Hf at 2.68 Å, C at 4.03 Å and Hf at 5.35 Å beneath it as cut"]}, "method": {"name": "r²SCAN on a slab", "program": "dft", "known_error": "In our r²SCAN tests, work functions were 0.2 eV too low on average and up to 0.7 (37 faces of 16 crystals), and five elements' mean surface energies within 21% of measurement; compounds' are untested."}, "notes": ["The surface stress is rough: in our test on one face of a metal, it went from 0.8 to 1.9 N/m with the mesh and the thickness.", "The cut breaks 32.9 Hf–C (2.33 Å) and 32.9 Hf–Ta (3.23 Å) bonds per nm², for the two new faces together.", "The slab's two sides differ, so its energy and stress are their means, and any pair of numbers is in the order of the terminations.", "The slab is bare and stoichiometric. A learned potential (PET-OMat) chose its cut and starting positions, from which r²SCAN relaxed it, with its middle held. A reconstruction may have been missed, and no other thickness was tried.", "The values leave out spin–orbit coupling."], "values": {"mean_surface_energy_J_per_m2": 4.93, "work_function_eV": [7.03, 4.78], "mean_tensile_surface_stress_averaged_over_directions_N_per_m": -1.2, "outer_atoms_move_out_from_slab_middle_A": [{"C": -0.22}, {"Hf": -0.07}]}, "structure": {"cell": {"a": 3.245, "c": 31.853}, "sites": [["Hf", "3a", 0, 0, 0], ["Hf", "6c", 0, 0, 0.2493], ["Ta", "3b", 0, 0, 0.5], ["C", "6c", 0, 0, 0.1273], ["C", "6c", 0, 0, 0.3758]], "relaxed_in": "r²SCAN", "starting_structure": "a calculated one, made by putting other elements into a structure from the Materials Project or the Crystallography Open Database and relaxing it with the learned potential PET-OMat", "slab": {"atoms": 8, "thickness_A": 10.6, "surface_cell": {"a": 3.25, "b": 3.25, "gamma": 120.0}}}, "ground_state": {"method": "r²SCAN", "program": "dft", "energy_above_hull_meV_per_atom": 10, "magnetic_order": "none"}, "notes_on_the_results": {"notes": ["Another cut of this face gives 4.25 J/m², as the mean of its two sides.", "Another cut of this face gives 4.36 J/m².", "The remaining notes are on the crystal's structure and ground state.", "The crystal lies 10 meV per atom above another structure of this formula, one from Alexandria in space group Cmmm."]}, "run_times": {"this_property": ["The learned potential PET-OMat, first guess at the structure, which DFT may not use (8 atoms): 8 s on 4 vCPUs (AMD EPYC).", "The learned potential PET-OMat, screening and relaxations of candidate slabs, 3 runs (at most 112 atoms): from 29 s (1 face) to 1.8 min (14 faces) on 16 vCPUs, summing to 2.9 min.", "r²SCAN relaxation in a fixed cell (40 atoms, 36 k-points, cell with vacuum, 5 steps): 4 s on one H100 GPU.", "r²SCAN single point, 2 runs: 1.7 min (40 atoms, 85 k-points, cell with vacuum) and 5.8 min (8 atoms, 2,465 k-points) on 4 vCPUs (Intel Xeon).", "r²SCAN relaxation in a fixed cell (8 atoms, 144 k-points, cell with vacuum, 5 steps): 32 s on 4 vCPUs (Intel Xeon).", "r²SCAN relaxation in a fixed cell, 4 runs (cell with vacuum): from 34 s (16 atoms, 84 k-points, 5 steps) to 4.5 min (64 atoms, 24 k-points, 6 steps) on 16 vCPUs, summing to 6.3 min.", "r²SCAN single point, 2 runs (8 atoms): 26 s (289 k-points, cell with vacuum) and 88 s (2,023 k-points) on 4 vCPUs (Intel Xeon).", "r²SCAN single point, 7 runs: from 41 s (16 atoms, 170 k-points, cell with vacuum) to 3.0 min (64 atoms, 54 k-points, cell with vacuum) on 16 vCPUs (Intel Xeon), summing to 10 min.", "Together these used 5.9 vCPU-hours and 4 s of an H100.", "These runs were for 6 cuts of its faces together."]}}